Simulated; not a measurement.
{"formula": "Sr2UO2N2", "space_group": "I4/mmm", "property": "refractive index and optical absorption", "method": {"name": "r²SCAN with spin–orbit coupling, by independent particles, with the shift that would give HSE06's gap without the coupling, and without excitons, local fields or phonons", "program": "dft", "known_error": "In our tests it missed 15 measured gaps of compounds of Tl, Pb or Bi by 0.4 eV on average, mostly too low, and eight refractive indices were 4% too high."}, "notes": ["Each transition is smeared by 0.1 eV, which limits how well an onset is placed.", "The remaining notes are on the crystal's structure and ground state.", "In our tests against measurement, r²SCAN bound U₂N₃ too strongly, by 0.12 to 0.15 eV per atom, though it had UN's formation energy right.", "The gap in r²SCAN is typically 20 to 30% too narrow, by our tests.", "With spin–orbit coupling a gap in r²SCAN is usually too narrow, so it needn't be nearer the real one than the gap without."], "caution": "Some of these results are doubtful; see the notes after them.", "values": {"refractive_index_at_long_wavelengths": 2.37, "electronic_permittivity": 5.63, "refractive_index_at_589_nm": 2.63, "refractive_index_at_589_nm_by_polarisation": {"across c": 2.82, "along c": 2.21}, "birefringence_at_long_wavelengths": 0.359, "birefringence_at_589_nm": 0.618, "abbe_number": null, "onset_of_direct_absorption_at_1_per_μm_eV": 2.03, "onset_above_band_gap_eV": 0.21, "onset_of_direct_absorption_at_10_per_μm_eV": 3.07, "direct_absorption_at_589_nm_per_μm": 1.9, "efficiency_of_an_ideal_solar_cell_0.5_μm_thick_by_direct_absorption_percent": 18.5}, "structure": {"cell": {"a": 4.227, "c": 12.993}, "sites": [["Sr", "4e", 0, 0, 0.3535], ["U", "2a", 0, 0, 0], ["O", "4e", 0, 0, 0.168], ["N", "4c", 0, 0.5, 0]], "relaxed_in": "r²SCAN", "starting_structure": "a calculated one from the Alexandria database"}, "ground_state": {"method": "r²SCAN", "program": "dft", "energy_above_hull_meV_per_atom": 30, "magnetic_order": "none"}, "notes_on_the_results": {"notes": ["Every transition is moved up by 0.95 eV, which without the coupling would make the least direct gap 2.22 eV, as in HSE06. The coupling narrows r²SCAN's least direct gap by 0.20 eV, to 1.07 eV, which the shift makes 2.03 eV. It narrows r²SCAN's band gap by 0.41 eV, and the same change turns the 2.22 eV in HSE06 into 1.81 eV.", "The absorption at 589 nm is rough: near that height above the edge, a sum on this k-mesh without the coupling can give over three times the converged absorption. The absorption that is given below without the coupling is the converged one.", "Some polarisation reaches 1 per μm at 2.03 eV, and at 3.29 eV all of them do, a spread of 1.27 eV. By axis, it is first reached at 2.03 eV across c and 3.29 eV along c.", "Up to 9 eV, the mean ε₂, smoothed by 0.1 eV, has 5 peaks, of which the lowest in energy and the most prominent are 3.4 at 4.1 eV, 4.3 at 4.7 eV, 6.3 at 6.0 eV and 6.1 at 7.5 eV.", "Light of 589 nm lies above the direct gap, so the index there is the real part of a complex one, which we haven't tested and which can change fast with the wavelength. The mean index rises by 0.0254 from 656 to 486 nm, for an Abbe number of 64.2, which doesn't count, since the crystal absorbs at or near those wavelengths.", "Sunlight (AM1.5G) offers 19.3 mA/cm² above the band gap of 1.81 eV, of which a film 500 nm thick on a mirror, with no reflection at its front, absorbs 13.3 by direct transitions. With only the radiative loss of a perfect absorber with that gap, a film's efficiency would be 18.5%.", "Without the coupling, by the same functional and shift, absorption would reach 1 per μm at 2.48 eV, which is 0.26 eV above its band gap of 2.22 eV; the spread between polarisations would be 1.33 eV; the index at 589 nm would be 2.58; a film's efficiency would be 11.6%.", "With an empty 5f shell, the real absorption can begin far under HSE06's gap. UO₃'s begins about 1 eV under it (Wei et al., Chem. Sci. 16, 6744, 2025), and uranyl salts absorb from 2.5 eV (Skrodzki et al., Sci. Rep. 8, 11629, 2018), though our HSE06 gives UO₂F₂ a gap of 5.0 eV. r²SCAN misplaces the f levels of uranium, so the transitions from or to them are unreliable."]}, "run_times": {"this_property": ["r²SCAN single point (7 atoms, 72 k-points): 5 s on 4 vCPUs (Intel Xeon).", "HSE06 single point with band energies (7 atoms, 147 k-points, bands at 4 k-points): 40 s on 16 vCPUs (Intel Xeon).", "r²SCAN+SOC single point with band energies (7 atoms, 72 k-points, with a search for the band edges over many further k-points): 7 s on 16 vCPUs (Intel Xeon).", "r²SCAN+SOC single point with independent-particle optics (7 atoms, 486 k-points, 31,104-point k-mesh for the optics, 94 empty bands): 25 min on 32 vCPUs (Intel Xeon).", "r²SCAN single point with independent-particle optics (7 atoms, 486 k-points, 31,104-point k-mesh for the optics, 75 bands): 37 s on 16 vCPUs (AMD EPYC).", "r²SCAN single point with independent-particle optics (7 atoms, 147 k-points, 75 bands, k·p interpolation between the k-points): 24 s on 4 vCPUs (AMD EPYC).", "Together these used 14 vCPU-hours."]}}